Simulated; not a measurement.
{"formula": "Ba2B2O5", "space_group": "P-1", "property": "band gap", "method": {"name": "HSE06, without phonons or spin–orbit coupling, but for the values that name the coupling", "program": "dft"}, "notes": ["Coordinates of k are in the reciprocal axes of the conventional cell."], "values": {"band_gap_eV": 5.63, "gap_type": "indirect", "valence_top_at": "zone-boundary point k = (0, 0.5, 0)", "conduction_bottom_at": "Γ", "least_direct_gap_eV": 5.83, "least_direct_gap_at": "Γ", "band_gap_with_spin_orbit_eV": 5.63}, "structure": {"cell": {"a": 4.341, "b": 6.446, "c": 10.413, "alpha": 77.23, "beta": 88.77, "gamma": 86.83}, "sites": [["Ba", "2i", 0.2163, 0.1831, 0.0754], ["Ba", "2i", 0.2611, 0.7221, 0.5905], ["B", "2i", 0.3088, 0.6259, 0.2064], ["B", "2i", 0.3343, 0.1422, 0.6822], ["O", "2i", 0.1973, 0.4285, 0.2444], ["O", "2i", 0.2271, 0.1572, 0.5583], ["O", "2i", 0.285, 0.9764, 0.7841], ["O", "2i", 0.2873, 0.7509, 0.0836], ["O", "2i", 0.4715, 0.6894, 0.3088]], "relaxed_in": "r²SCAN", "starting_structure": "a calculated one from the Materials Project"}, "ground_state": {"method": "r²SCAN", "program": "dft", "energy_above_hull_meV_per_atom": 9, "band_gap_eV": 4.51, "magnetic_order": "none"}, "notes_on_the_results": {"notes": ["Spin–orbit coupling doesn't change the gap in r²SCAN on this structure, and so is taken not to change HSE06's."], "on_the_method": {"known_error": "In our tests on crystals other than halides to which it gave 4 to 6 eV, HSE06 missed 14 measured band gaps by 0.4 eV on average, nearly always too narrow, and 28 edges of absorption by as much, either way."}}, "run_times": {"this_property": ["HSE06 single point with band energies (18 atoms, 24 k-points, bands at 4 k-points): 21 s on 16 vCPUs (AMD EPYC).", "r²SCAN+SOC single point with band energies (18 atoms, 36 k-points, with a search for the band edges over many further k-points): 18 s on 16 vCPUs (AMD EPYC).", "Together these used 10 vCPU-minutes.", "Of these, the runs added for a study of the band edges with spin–orbit coupling (methods run: r²SCAN+SOC) used 4.8 vCPU-minutes.", "A calculation may also rest on runs that weren't added for it."]}}